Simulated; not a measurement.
{"what": "Modifying a surface, as before an etch: H replaced by F, on diamond(100)-(2×1), with one H on each dimer atom", "coverage": "1 exchange in the cell, which is 1.0 per nm², or 1/16 for each (1×1) cell of the unreconstructed face", "series": "The coverage changes, through 1, 4, 8, 12 and 16 in the cell.", "method": "Plane-wave PAW DFT in our DFT code, with a smooth cutoff centred on 570 eV, a Γ-centred 3×3 mesh, a dipole correction, and Gaussian smearing of 0.02 eV, extrapolated to zero. Slabs and gases were relaxed in r²SCAN+rVV10. RPBE, rev-vdW-DF2 and HSE06 are single points on the r²SCAN+rVV10 structures and lattice, and of those only rev-vdW-DF2 has dispersion. The cell keeps the untreated lattice, so a modified layer can be strained. Energies have no zero-point, thermal or spin–orbit terms, and none is a barrier. Each slab's energy had a search for lower electronic states, spin-polarised ones included (a lighter one in HSE06). Each gas is the lowest of a few shapes, in each functional's own lowest spin, which needn't be the measured ground state.", "starting_surface": "C₁₂₈H₃₂, over 101.2 Å². The slab was cut from the bulk crystal, with 8 atomic layers and a back of H-ended dimers. The lowest 3 layers and their H are held.", "search": "Basin hopping with short anneals, on the learned potentials PET-MAD-XS and PET-MAD-S (1.6), which have no spin, tried 4,454 structures, with the added atoms on the surface, in its bonds and beneath it. The lowest structures with other added elements were also tried here, first on a learned potential. The surface's own atoms could move, but none was added or lost beyond the exchange, which fixes only the net composition. A structure didn't count if a molecule had come off (but for a hydride that hydrogen bonds hold), if two like added atoms had bonded, if one lay among the held atoms, or if it stood over 6 Å above the starting top. DFT calculated 3 of them and relaxed 3, with PET-MAD-S choosing the optimiser's steps. The lowest in this cell needn't be the real surface's form, nor one that it can reach.", "known_errors": "This kind's check against measurements passed for structures, and missed for energies and levels. In r²SCAN+rVV10, 25 bond lengths of adatoms on metals, Si and Ge were off by a mean 1.3% (0.03 Å), and the commonest site was right in all 30 layers, though for I on Ni(100) the lowest structure was a rebuilt one, and not the measured overlayer. It overbound H, O, Cl and I on metals by a mean 12% of the bond to the free atom (0.41 eV in 14 cases, against a mark of 8%), and by 28% in the four with a halogen. On those 14, rev-vdW-DF2 erred by 12% and RPBE by 5%. They take the lowest calculated coverage, which can be below the measured one. In r²SCAN+rVV10, eight changes of a work function, ionisation energy or electron affinity were off by a mean 38% (0.51 eV, against a mark of 25%), and 11 of 12 measured signs were right. The largest error was 87% (2.6 eV), for O on diamond, where the search found a rebuilt layer that the real surface needn't have. No binding energy was checked on a semiconductor. Against nine measured enthalpies of reactions among main-group gases, the bare electronic energies were off by a mean 2% (0.16 eV) in r²SCAN+rVV10, 8% in RPBE, 5% in rev-vdW-DF2 and 2% in HSE06. Against four of tungsten's fluorides, which also lack spin–orbit coupling, r²SCAN+rVV10 overbound by a mean 7% (0.9 eV). Removal energies haven't been checked against measurements, and aren't etch rates. They can jump by several eV between coverages, with how well the hole heals. Of about 1,600 whose remaining atoms another calculation also reached, a fifth were over 10% lower with the rest in its lowest known form. RPBE's removal energies can be far below the others'. In one test each on Si, TiN and HfO₂, relaxing the slabs in RPBE at its own volume raised them by 1, 5 and 19% (up to 0.65 eV), which closed under a fifth of that difference. A second search, twice as hard and from another seed, ended over 0.05 eV a cell above or below the first in 3 of 78 plain overlayers, and in 33 of 76 rebuilt layers. Those 33 differed by a median 3% of the mean reaction energy (0.04 eV), and four by over 10%. On the same structures and one k-point, VASP differed from our DFT code by a mean 0.7% in both 173 reaction energies (0.01 eV) and 100 removal energies (0.03 eV).", "lowest_structure_in_r²SCAN+rVV10": "The added atoms lie on the surface, and break none of its back bonds.", "reaction_energies_eV (negative is downhill)": [{"reaction": "H(surface) + HF(g) → F(surface) + H₂(g)", "mean_from_the_starting_surface": {"r²SCAN+rVV10": 0.64, "RPBE": 0.82, "rev-vdW-DF2": 0.63, "HSE06": 0.84}, "methods_on_its_sign": "they agree"}, {"reaction": "H(surface) + 1/2 F₂(g) → F(surface) + 1/2 H₂(g)", "mean_from_the_starting_surface": {"r²SCAN+rVV10": -2.17, "RPBE": -1.87, "rev-vdW-DF2": -2.08, "HSE06": -2.07}, "methods_on_its_sign": "they agree"}], "taking_off_an_atom": {"about": "The energy to take one atom of the surface into the gas, alone or with ligands from within 5 Å. PET-MAD-S ranked up to 12 unlike atoms that have enough within that reach, mostly with only their own and the nearest others, and DFT relaxed what the easiest of those left behind. That had no further search, so each value is an upper bound on its reaction's energy in this cell. A lone atom was taken from a modified site. Bonds and moves are net changes, since a like atom can drop into the hole. Only these products were tried.", "from_this_surface": [{"leaves_as": "CF(g)", "its_unpaired_electrons_in_r²SCAN+rVV10": 1, "energy_eV": {"r²SCAN+rVV10": 9.15, "RPBE": 8.22, "rev-vdW-DF2": 9.1, "HSE06": 9.43}, "methods_on_the_sign": "they agree", "bonds_cut": {"C–C": 3}, "its_ligands": "It had 1 of its 1 ligand already.", "atoms_tried": 6, "largest_move_of_the_rest_Å": 0.38}], "from_the_starting_surface": [{"leaves_as": "CH(g)", "its_unpaired_electrons_in_r²SCAN+rVV10": 1, "energy_eV": {"r²SCAN+rVV10": 10.74, "RPBE": 10.02, "rev-vdW-DF2": 10.79, "HSE06": 11.13}, "methods_on_the_sign": "they agree", "bonds_cut": {"C–C": 3}, "its_ligands": "It had 1 of its 1 ligand already.", "atoms_tried": 3, "largest_move_of_the_rest_Å": 0.38}]}, "the_modified_layer": {"about": "All in r²SCAN+rVV10, as means over each group. For the surface's own atoms, two numbers are the values before and after the modification. Bonds are judged by distance. A back bond joins two of the starting surface's atoms, other than H and terminal groups, and counts as broken once it's 25% longer or another atom has gone into it. ICOHP (more negative for a stronger covalent bond, and not a bond energy) and the bond order ICOBI come from our DFT code's own, still provisional projection, and compare only between bonds of the same elements. Bader's charges are left out where their basins are in doubt. Löwdin's depend on the projection, and show only trends.", "added_atoms": [{"atoms": "1 F, bonded to 1 C", "height_over_those_Å": 1.29, "Bader_charge_e": -0.69, "Löwdin_charge_e": -0.31, "F–C": {"length_Å": 1.401, "ICOHP_eV": -11.18, "ICOBI": 0.84}}], "lowest_and_highest_added_atom_over_the_starting_top_Å": [0.24, 0.24], "mean_distance_to_the_nearest_like_added_atom_Å": {"F": 10.06}, "the_surface's_atoms": [{"atoms": "1 C, bonded to 1 F of the added atoms", "rise_Å": -0.02, "Bader_charge_e": [0.01, 0.53], "change_of_Löwdin_charge_e": 0.46, "back_bonds_an_atom": {"before": 3.0, "kept": 3.0}, "kept_back_bonds": {"to": "C", "length_Å": [1.566, 1.558], "ICOHP_eV": [-10.07, -10.38], "ICOBI": [0.962, 0.946]}}], "broken_back_bonds_in_the_cell": 0}, "levels_eV": {"about": "The edges are the highest filled and lowest empty levels on the mesh, from the vacuum over the top face. The whole slab's are often states of its untreated back, so the upper half's take only levels with a third or more of their weight above about the starting slab's middle, and can jump by 1 eV or more as a level crosses that share. They are a thin slab's, which may be surface states, and aren't the bulk's ionisation energy or electron affinity.", "edges": {"r²SCAN+rVV10": {"before": {"whole_slab": [-4.39, -0.44], "upper_half": [-4.39, -0.44]}, "after": {"whole_slab": [-4.68, -0.74], "upper_half": [-4.68, -0.46]}}, "HSE06": {"before": {"whole_slab": [-4.87, -0.55], "upper_half": [-4.87, -0.55]}, "after": {"whole_slab": [-5.18, -0.87], "upper_half": [-5.18, -0.57]}}}, "rise_of_the_vacuum_level_over_the_held_atoms'_potential": {"r²SCAN+rVV10": 0.3, "RPBE": 0.29, "rev-vdW-DF2": 0.29, "HSE06": 0.32}}, "other_structures": {"others_that_r²SCAN+rVV10_relaxed_to_within_0.01_to_0.2_eV_a_cell": 0}, "structure": {"about": "Relaxed in r²SCAN+rVV10, in Cartesian Å, and without its 80 deepest atoms.", "cell": [[10.062, 0.0, 0.0], [0.0, 10.062, 0.0], [0.0, 0.0, 28.0]], "added": ["F 5.03 6.22 10.37"], "others": ["H 5.03 8.75 10.14", "H 2.52 8.79 10.13", "H 7.55 8.79 10.13", "H 10.06 3.76 10.13", "H 0.00 8.79 10.13", "H 7.54 3.76 10.13", "H 2.52 3.76 10.13", "H 5.03 3.76 10.13", "H 2.52 6.32 10.11", "H 7.54 6.32 10.11", "H 0.00 6.31 10.11", "H 0.00 1.28 10.11", "H 2.52 1.28 10.11", "H 7.55 1.28 10.11", "H 5.03 1.28 10.10", "C 5.03 3.34 9.12", "C 7.55 8.38 9.12", "C 7.55 3.34 9.12", "C 2.52 8.38 9.12", "C 2.52 3.34 9.12", "C 0.00 8.38 9.12", "C 0.00 3.34 9.12", "C 5.03 8.38 9.11", "C 7.55 6.76 9.11", "C 2.52 6.76 9.11", "C 0.00 6.75 9.10", "C 0.00 1.72 9.10", "C 7.55 1.72 9.10", "C 2.52 1.72 9.10", "C 5.03 1.72 9.10", "C 5.03 6.77 9.08", "C 6.29 3.70 8.31", "C 3.77 3.70 8.31", "C 8.80 3.71 8.31", "C 1.26 3.71 8.31", "C 8.80 8.74 8.31", "C 1.26 8.74 8.31", "C 6.29 8.74 8.31", "C 3.77 8.74 8.31", "C 8.80 6.40 8.29", "C 1.26 6.40 8.29", "C 8.80 1.37 8.29", "C 1.26 1.37 8.29", "C 6.29 6.40 8.29", "C 3.77 6.40 8.29", "C 6.29 1.37 8.29", "C 3.77 1.37 8.29", "C 8.80 5.04 7.50", "C 1.26 5.04 7.50", "C 6.29 5.04 7.49", "C 3.77 5.04 7.49", "C 8.80 0.01 7.49", "C 1.26 0.01 7.49", "C 6.29 0.01 7.49", "C 3.77 0.01 7.49", "C 8.80 7.59 7.31", "C 1.26 7.59 7.31", "C 8.80 2.56 7.31", "C 1.26 2.56 7.31", "C 6.29 2.56 7.31", "C 3.77 2.56 7.31", "C 6.29 7.59 7.31", "C 3.77 7.59 7.31", "C 0.00 5.04 6.57", "C 7.55 5.04 6.57", "C 2.52 5.04 6.57", "C 5.03 5.04 6.57", "C 0.00 0.01 6.57", "C 7.55 0.01 6.57", "C 2.52 0.01 6.57", "C 5.03 0.01 6.57", "C 7.55 7.59 6.46", "C 0.00 7.59 6.46", "C 2.52 7.59 6.46", "C 0.00 2.56 6.46", "C 5.03 2.56 6.46", "C 7.55 2.56 6.46", "C 2.52 2.56 6.46", "C 5.03 7.59 6.46"]}, "run_times": ["r²SCAN+rVV10 relaxation of the starting surface in our DFT code, with other functionals' single points (160 atoms): 915 s on 16 vCPUs (Intel Xeon).", "r²SCAN+rVV10 relaxations of a gas in our DFT code, with other functionals' single points, 5 runs (2 atoms): 29 to 1,851 s each on 8 vCPUs (AMD EPYC).", "relaxations with the treatment undone, on the learned potential PET-MAD-S (1.6): 195 s on 16 vCPUs (Intel Xeon).", "r²SCAN+rVV10 relaxations of the surfaces that products leave behind, in our DFT code, with other functionals' single points, 3 runs (158 atoms): 3,157 to 6,052 s each on 16 vCPUs (AMD EPYC 9755, Intel Xeon).", "HSE06 single points in our DFT code, from r²SCAN+rVV10's states, 2 runs (158 atoms): 101 to 105 s each on one H100.", "a look for atoms to remove, on the learned potential PET-MAD-S (1.6): 74 s on 16 vCPUs (Intel Xeon).", "basin hopping on the learned potentials PET-MAD-XS and PET-MAD-S (1.6), 2 runs (160 atoms): 2,565 to 3,479 s each on 16 vCPUs (AMD EPYC, Intel Xeon).", "r²SCAN+rVV10 relaxations of a coverage's candidates in our DFT code, with other functionals' single points, 2 runs (160 atoms): 1,112 to 1,208 s each on 16 vCPUs (AMD EPYC, AMD EPYC 9755).", "relaxations with a learned potential, and not DFT, 3 runs (160 atoms): 1 s each on one shared H100."]}